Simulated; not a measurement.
{"formula": "Cs4Ge(P2Se6)2", "space_group": "Pca2_1", "property": "relaxed structure and ground state", "method": {"name": "vdW-DF3-opt2", "program": "VASP 6.6.1", "in_general": "The crystal is relaxed with density functional theory in VASP, a plane-wave PAW code, using vdW-DF3-opt2, a nonlocal van der Waals functional, with spin. DFT starts from a learned potential's guess (PET-MAD or PET-OMat) where that lies near the starting structure, and from the starting structure too where the guess goes far. A few collinear magnetic orders are tried wherever a moment survives, and the relaxation keeps the starting symmetry unless such an order lowers it. All this is at 0 K, for perfectly ordered crystals, without zero-point energy, spin–orbit coupling or a Hubbard U. VASP gives the energies, forces and stresses, and our own optimiser moves the atoms and the cell, with the stress corrected for the finite cutoff."}, "values": {"volume_Å3_per_atom": 31.02, "density_g_per_cm3": 4.27, "formation_energy_eV_per_atom": -0.558, "band_gap_eV": 1.04, "least_direct_gap_eV": 1.04, "magnetic_order": "none"}, "structure": {"cell": {"a": 14.212, "b": 7.478, "c": 24.523}, "sites": [["Cs", "4a", 0.0355, 0.2369, 0], ["Cs", "4a", 0.1212, 0.2741, 0.3924], ["Cs", "4a", 0.171, 0.6814, 0.1276], ["Cs", "4a", 0.1838, 0.7136, 0.7658], ["Ge", "4a", 0.0791, 0.161, 0.6915], ["P", "4a", 0.0439, 0.7294, 0.3049], ["P", "4a", 0.1046, 0.2219, 0.8384], ["P", "4a", 0.1081, 0.3382, 0.5561], ["P", "4a", 0.2083, 0.1074, 0.5754], ["Se", "4a", 0.0187, 0.7544, 0.0158], ["Se", "4a", 0.0557, 0.9555, 0.2396], ["Se", "4a", 0.0562, 0.4766, 0.261], ["Se", "4a", 0.0706, 0.4432, 0.6434], ["Se", "4a", 0.1039, 0.9261, 0.6264], ["Se", "4a", 0.1079, 0.9677, 0.8799], ["Se", "4a", 0.1388, 0.46, 0.8844], ["Se", "4a", 0.1392, 0.7805, 0.371], ["Se", "4a", 0.1802, 0.1921, 0.1305], ["Se", "4a", 0.1902, 0.5453, 0.5171], ["Se", "4a", 0.1998, 0.2151, 0.7588], ["Se", "4a", 0.2441, 0.9868, 0.4986]], "relaxed_in": "vdW-DF3-opt2", "starting_structure": "a measured one from the Crystallography Open Database", "before_relaxation": {"space_group": "Pca2_1", "cell": {"a": 14.327, "b": 7.62, "c": 24.63}, "sites": [["Cs", "4a", 0.0363, 0.2344, 0], ["Cs", "4a", 0.1244, 0.2697, 0.3919], ["Cs", "4a", 0.1746, 0.6824, 0.1248], ["Cs", "4a", 0.1786, 0.7171, 0.7658], ["Ge", "4a", 0.0769, 0.171, 0.6918], ["P", "4a", 0.0463, 0.7279, 0.3031], ["P", "4a", 0.0986, 0.227, 0.8364], ["P", "4a", 0.107, 0.3333, 0.557], ["P", "4a", 0.2048, 0.1121, 0.5775], ["Se", "4a", 0.016, 0.7567, 0.0166], ["Se", "4a", 0.0549, 0.942, 0.2383], ["Se", "4a", 0.0585, 0.4813, 0.2611], ["Se", "4a", 0.0685, 0.4373, 0.6419], ["Se", "4a", 0.1035, 0.9426, 0.6289], ["Se", "4a", 0.1048, 0.9812, 0.8769], ["Se", "4a", 0.1333, 0.4567, 0.8819], ["Se", "4a", 0.1405, 0.7816, 0.3674], ["Se", "4a", 0.1859, 0.1972, 0.1306], ["Se", "4a", 0.1874, 0.5293, 0.5173], ["Se", "4a", 0.1914, 0.2223, 0.7592], ["Se", "4a", 0.2369, 0.982, 0.5041]]}}, "measured": ["The calculation began from the structure of COD 4119043 (Morris et al., Journal of the American Chemical Society, 2012, doi:10.1021/ja309386e)."], "notes_on_the_results": {"notes": ["Relaxed Cs₄Ge(P₂Se₆)₂: space group Pca2_1, 84 atoms in the primitive cell, 31.02 Å³ per atom, 4.27 g/cm³", "Neighbours: Cs1 has 10 Se at 3.60 to 4.31 Å [2 more Se at 4.51 to 4.55 Å]. Cs2 has 12 Se at 3.63 to 4.54 Å [distorted CsSe₁₂ cuboctahedron]. Cs3 has 10 Se at 3.50 to 4.10 Å, 1 P at 3.84 Å, 1 Cs at 3.98 Å and 1 Ge at 4.06 Å [2 more P at 4.34 to 4.42 Å]. Cs4 has 11 Se at 3.53 to 4.26 Å, 1 Cs at 3.98 Å and 1 Ge at 4.09 Å. Ge has 4 Se (1 at 2.40, 2 at 2.41 and 1 at 2.42 Å) [GeSe₄ tetrahedron, angles 100 to 121°]. P1, P2 and P3 have 3 Se at 2.15 to 2.37 Å and 1 P at 2.29 Å. P4 has 3 Se (1 at 2.15, 1 at 2.18 and 1 at 2.37 Å), 1 P at 2.29 Å and 1 Cs at 3.84 Å. Se1, Se3 and Se8 have 1 P at 2.15 to 2.18 Å and 4 Cs at 3.54 to 4.10 Å. Se2 has 1 P at 2.34 Å, 1 Ge at 2.41 Å (P–Se–Ge 91°) and 4 Cs at 3.80 to 4.54 Å. Se4, Se5 and Se11 have 1 P at 2.34 to 2.37 Å, 1 Ge at 2.40 to 2.42 Å (P–Se–Ge 91 to 99°) and 3 Cs at 3.58 to 4.17 Å. Se6, Se9 and Se10 have 1 P at 2.16 to 2.18 Å and 3 Cs at 3.50 to 3.82 Å. Se7 has 1 P at 2.16 Å and 4 Cs (3 at 3.53 to 3.69 and 1 at 4.20 Å). Se12 has 1 P at 2.15 Å and 4 Cs at 3.65 to 4.31 Å.", "Formation energy: −0.558 eV per atom, from bcc Cs (space group Im-3m), Ge (space group Fd-3m), black P (space group Cmce; measured enthalpies usually start from red P or else from white P, which lies higher) and trigonal Se (space group P3_121).", "Magnetism: no moments survive from a start with parallel spins.", "Band gap (vdW-DF3-opt2): 1.04 eV, direct, at Γ."]}, "run_times": {"this_calculation": ["The learned potential PET-MAD, first guess at the structure, which DFT may not use (84 atoms): 18 s on 4 vCPUs (Intel Xeon).", "VASP, vdW-DF3-opt2 single point, 2 runs (84 atoms): 25 min (4 k-points, spin-polarised, light settings) and 30 min (12 k-points) on 32 vCPUs.", "The learned potential PET-OMat, finite-difference Hessian to precondition DFT's relaxation (84 atoms): 24 s on 4 vCPUs (Intel Xeon).", "VASP, vdW-DF3-opt2 relaxation (84 atoms, 4 k-points, 7 steps): 98 min on 32 vCPUs (AMD EPYC).", "VASP, vdW-DF3-opt2 single point with band energies (84 atoms, 6 k-points, bands at 63 k-points): 2.5 h on 32 vCPUs (AMD EPYC).", "Together these used 161 vCPU-hours."]}}